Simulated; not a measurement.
{"formula": "Gd2MgGe2", "space_group": "P4/mbm", "property": "band gap", "method": {"name": "HSE06, without phonons or spin–orbit coupling", "program": "dft", "known_error": "In our tests HSE06 closed several narrow gaps, of up to 0.3 eV, and an optical one of 0.75 eV. A zero can also be false where the real crystal has a lower symmetry."}, "notes": ["The remaining notes are on the crystal's structure and ground state.", "r²SCAN can choose the wrong magnetic order in a metal."], "structure": {"cell": {"a": 7.302, "c": 4.304}, "sites": [["Gd", "4g", 0.1773, 0.6773, 0], ["Mg", "2b", 0, 0, 0.5], ["Ge", "4h", 0.3777, 0.8777, 0.5]], "relaxed_in": "r²SCAN", "starting_structure": "a measured one from the Crystallography Open Database"}, "values": {"band_gap_eV": 0.0}, "ground_state": {"method": "r²SCAN", "program": "dft", "energy_above_hull_meV_per_atom": 0, "band_gap_eV": 0.0, "magnetic_order": "antiferromagnetic"}, "run_times": {"this_property": ["HSE06 single point with band energies, 2 runs (20 atoms, 32 k-points, bands at 6 k-points, spin-polarised): 11 min each on 32 vCPUs (AMD EPYC).", "PBEsol+U single point, 2 runs (20 atoms, 6 k-points, spin-polarised): 12 to 13 s each on 4 vCPUs (AMD EPYC).", "PBEsol+U search for the lowest filling of the orbitals (20 atoms, 6 k-points, spin-polarised, light settings): 41 s on 4 vCPUs (AMD EPYC).", "Together these used 12 vCPU-hours."]}}